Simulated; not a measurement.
{"formula": "Sr3In2P4", "space_group": "Pnnm", "property": "point defect", "of": {"defect": "P on In's site"}, "method": {"name": "HSE06 supercell at one k-point, with the atoms held where r²SCAN+rVV10 left them after a search in PBEsol, and corrected for its size", "program": "VASP 6.6.1, with our DFT code for the band gap and the permittivities, and pydefect 0.10.1 for the correction"}, "notes": ["Charges from +2 to −2 were calculated, in a supercell of 72 atoms whose images lie 11.0 Å apart. There, at one mean-value k-point, away from Γ, VASP relaxed 19 defect structures with PBEsol, and then, with r²SCAN+rVV10, the best at each charge that the defect held. A relaxation stops, often at its first step in the second functional, once it is predicted to gain under 4 meV more in the first or 8 meV in the second, and that gain is counted. One that runs out of steps may have up to 50 meV left. The size correction (after Kumagai and Oba) uses a static permittivity of 14.8 to 17.5 by axis.", "Only the nearest neighbours are listed, so longer bonds may be left out."], "caution": "Some of these results are doubtful; see the notes after them.", "structure": {"cell": {"a": 6.849, "b": 16.289, "c": 4.297}, "sites": [["Sr", "2a", 0, 0, 0], ["Sr", "4g", 0.2883, 0.1985, 0], ["In", "4g", 0.1341, 0.4146, 0], ["P", "4g", 0.2388, 0.5676, 0], ["P", "4g", 0.2453, 0.8339, 0]], "relaxed_in": "r²SCAN+rVV10", "starting_structure": "a calculated one from the Materials Project"}, "values": {"host_band_gap_eV": 1.33, "stable_charges": null, "transition_levels": [{"charges": "+2/0", "above_valence_band_eV": null, "below_conduction_band_eV": null}, {"charges": "0/-2", "above_valence_band_eV": null, "below_conduction_band_eV": null}]}, "ground_state": {"method": "r²SCAN+rVV10", "program": "our DFT code", "energy_above_hull_meV_per_atom": 0, "magnetic_order": "none"}, "notes_on_the_results": {"notes": ["VASP then ran HSE06 on four of the defect's structures and on the perfect cell, with the atoms held. Those are the states that were stable in r²SCAN or might become so, and the hybrid hasn't tested any other charge. The valence-band top is the perfect cell's highest level, moved by r²SCAN's step from its k-point to the true top, and the gap of 1.3 eV is HSE06's by our DFT code.", "As the Fermi level rises through the gap, the defect's charge seems to go from +2 to 0, then −2. (+2/0) isn't settled: at a charge of +1, the search for a trapped electron found only one that has at most a quarter of its orbital on any one atom, and whose depth this method can't give. Such a carrier can still be a small polaron that one atom shares with its neighbours. By r²SCAN or r²SCAN+rVV10, with the self-interaction taken out, most that we examined had over two thirds of their orbital on seven atoms. Whatever that state's energy, the charges +2 and 0 cross 0.67 eV above the valence-band top and 0.66 eV below the conduction-band bottom. The charge of 0 may not be stable at all, since the state at a charge of +1 may lie lower. (0/−2) isn't settled, and came out 1.14 eV above the valence-band top and 0.19 eV below the conduction-band bottom. It takes more than one electron at once (negative U), and there the charge −1 lies 0.16 eV higher.", "Counting from the valence-band top, the study from r²SCAN+rVV10's energies, in the same gap, has (+2/0) unsettled at 0.63 eV; (0/−2) at 1.15 eV.", "At a charge of +2, it has 4 P at 2.19 to 2.27 Å, where In had 4 P at 2.57 to 2.65 Å. At a charge of 0, it has 3 P at 2.25 to 2.31 Å, where In had 4 P at 2.57 to 2.65 Å (of which 1 P is now 3.37 Å away), and lies 0.4 Å off the site. At a charge of −2, it has 2 P at 2.22 to 2.25 Å, where In had 4 P at 2.57 to 2.65 Å (of which 2 P are now 3.31 to 3.72 Å away), and lies 0.7 Å off the site.", "That near the conduction-band bottom, and at so high a charge, (0/−2) may not lie in the gap at all, given the error of the correction for the cell's size.", "The remaining notes are on the crystal's structure and ground state.", "Learned potentials relaxed some other structures of this formula and put them higher, and DFT didn't calculate them, so one may still be lower.", "At its size, the gap in r²SCAN+rVV10 is typically 20 to 40% too narrow, by our tests, and can be under half the real one."], "on_the_method": {"known_error": "This sort of defect wasn't checked systematically, but donors' levels deeper than 0.1 eV were 0.3 eV from measured ones on average, and anion vacancies' 0.5 eV."}}, "run_times": {"this_property": ["Our DFT code, r²SCAN single point, 2 runs (18 atoms): 14 s (24 k-points) and 25 s (84 k-points) on 4 vCPUs (AMD EPYC).", "Our DFT code, r²SCAN single point with band energies (18 atoms, 24 k-points, bands at 44 k-points): 10 s on 16 vCPUs (AMD EPYC).", "Our DFT code, r²SCAN single point with band energies (18 atoms, 24 k-points, bands at 4 k-points): 10 s on 4 vCPUs (AMD EPYC).", "Our DFT code, HSE06 single point (18 atoms, 30 k-points): 86 s on 32 vCPUs (AMD EPYC).", "Our DFT code, r²SCAN single point with band energies (18 atoms, 64 k-points, bands at 4 k-points): 21 s on 4 vCPUs (AMD EPYC).", "Our DFT code, r²SCAN DFPT Γ-point phonons, permittivity and Born charges with their ground state (18 atoms, 48 k-points, 234-point k-mesh for the density and further k-points of its own for the field's response): 3.0 min on 16 vCPUs (AMD EPYC).", "pydefect, finite-size charge corrections, 26 runs: 2 to 4 s each on 4 vCPUs (AMD EPYC), summing to 63 s.", "Its runs, timed or not, include those on the perfect crystal, and the semilocal search for the defect's structures."]}}